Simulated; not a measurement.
{"formula": "La2ZnGa", "space_group": "Fm-3m", "property": "relaxed structure and formation energy", "method": {"name": "r²SCAN", "program": "dft", "known_error": "On alloys and other crystals with few anions or none in our tests, it missed measured formation enthalpies by 0.05 eV per atom and volumes by 1.5% on average. Its competing phases and elements may have used any of our builds. Put on one zero, their energies agreed within 0.13 meV per atom in nine of ten, but about one magnetic run in fifty ended in another state."}, "notes": ["A learned potential took the relaxation's first steps, and DFT finished it. No distortion of lower symmetry was looked for, except any that an order of spins or orbitals brings, so the crystal may be unstable against one.", "The hull is built from a list of measured and predicted phases of these elements, in the same method. Most of those were relaxed by a learned potential and then loosely by DFT, which in a few left the potential's cell as it was.", "The states at the Fermi level are averaged over about 0.1 eV.", "The formation energy is relative to double hcp La, hcp Zn and α-Ga.", "Our list of phases has no other structure of this formula, so none was compared.", "The relaxed crystal is itself among the listed phases, one from the Materials Project."], "values": {"formation_energy_eV_per_atom": -0.49, "energy_above_hull_meV_per_atom": 25, "cohesive_energy_eV_per_atom": 3.53, "band_gap_eV": 0.0, "states_at_fermi_level_per_eV_per_atom": 0.97, "unenhanced_sommerfeld_coefficient_mJ_per_K2_per_mol_of_atoms": 2.28, "density_g_per_cm3": 6.42, "volume_Å3_per_atom": 26.72, "magnetic_order": "none", "dimensions_of_bonding": 3, "is_polar": false, "nearest_neighbours_Å": {"La–Ga": 3.26, "La–Zn": 3.26}, "neighbours": {"La": "4 Zn at 3.26 Å, 4 Ga at 3.26 Å and 6 La at 3.77 Å", "Zn": "8 La at 3.26 Å [cube]", "Ga": "8 La at 3.26 Å [cube]"}, "shortest_distances_of_other_pairs_Å": {"Zn–Ga": 3.77}, "lowest_mixture_of_other_formulas": [{"formula": "La5Ga3", "space_group": "P4/ncc", "share_of_atoms": 0.5, "formation_energy_eV_per_atom": -0.557, "structure_is_from": "the Materials Project"}, {"formula": "LaZn2", "space_group": "Imma", "share_of_atoms": 0.375, "formation_energy_eV_per_atom": -0.4, "structure_is_from": "the Materials Project"}, {"formula": "LaGa", "space_group": "Cmcm", "share_of_atoms": 0.125, "formation_energy_eV_per_atom": -0.69, "structure_is_from": "the Materials Project"}], "energy_above_that_mixture_meV_per_atom": 25}, "structure": {"cell": {"a": 7.533}, "sites": [["La", "8c", 0.25, 0.25, 0.25], ["Zn", "4a", 0, 0, 0], ["Ga", "4b", 0.5, 0.5, 0.5]], "relaxed_in": "r²SCAN", "before_relaxation": {"source": "a calculated one from the Alexandria database", "space_group": "Fm-3m", "cell": {"a": 7.536}, "sites": [["La", "8c", 0.25, 0.25, 0.25], ["Zn", "4a", 0, 0, 0], ["Ga", "4b", 0.5, 0.5, 0.5]]}}, "notes_on_the_results": {"notes": ["No lower state came from starting with parallel or opposed spins. The first, coarse run had moments, which died in the relaxation."]}, "run_times": {"relaxation_and_ground_state": ["The learned potential PET-MAD, first guess at the structure, which DFT may not use (4 atoms): 13 s on 4 vCPUs (AMD EPYC).", "r²SCAN single point, 11 runs: from 5 s (4 atoms, 7×7×7 k-mesh, light settings) to 16 s (8 atoms, 216 k-points, spin-polarised, light settings) on 4 vCPUs (AMD EPYC), summing to 96 s.", "r²SCAN relaxation, 3 runs (4 atoms, 4 steps): from 12 s (7×7×7 k-mesh, spin-polarised) to 15 s (2,000 k-points) on 4 vCPUs (AMD EPYC), summing to 40 s.", "r²SCAN single point with band energies (4 atoms, 432 k-points, bands at 83 k-points): 8 s on 4 vCPUs (AMD EPYC).", "Together these used 10 vCPU-minutes."]}}